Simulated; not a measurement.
{"formula": "Ni3Si2", "space_group": "Cmcm", "property": "relaxed structure and formation energy", "method": {"name": "r²SCAN", "program": "dft", "known_error": "On alloys and other crystals with few anions or none in our tests, it missed measured formation enthalpies by 0.05 eV per atom and volumes by 1.5% on average. Its competing phases and elements may have used any of our builds. Put on one zero, their energies agreed within 0.13 meV per atom in nine of ten, but about one magnetic run in fifty ended in another state."}, "notes": ["A learned potential took the relaxation's first steps, and DFT finished it. No distortion of lower symmetry was looked for, except any that an order of spins or orbitals brings, so the crystal may be unstable against one.", "The hull is built from a list of measured and predicted phases of these elements, in the same method. Most of those were relaxed by a learned potential and then loosely by DFT, which in a few left the potential's cell as it was.", "In our tests the cohesive energies of 22 transition metals missed by 0.4 eV per atom on average, and a compound carries its elements' errors in proportion.", "The states at the Fermi level are averaged over about 0.1 eV.", "A label such as Ni1 counts that element's sites, in the structure's order.", "The formation energy is relative to ferromagnetic fcc Ni and diamond Si.", "The relaxed crystal is itself among the listed phases, one from the Materials Project."], "caution": "Some of these results are doubtful; see the notes after them.", "values": {"formation_energy_eV_per_atom": -0.504, "energy_above_hull_meV_per_atom": 3, "cohesive_energy_eV_per_atom": 5.16, "band_gap_eV": 0.0, "states_at_fermi_level_per_eV_per_atom": 0.29, "unenhanced_sommerfeld_coefficient_mJ_per_K2_per_mol_of_atoms": 0.69, "density_g_per_cm3": 6.94, "volume_Å3_per_atom": 11.12, "magnetic_order": "none", "dimensions_of_bonding": 3, "is_polar": false, "nearest_neighbours_Å": {"Ni–Si": 2.24}, "neighbours": {"Ni1": "6 Si (4 at 2.32 and 2 at 2.39 Å) and 6 Ni (4 at 2.47 and 2 at 2.54 Å) [icosahedron]", "Ni2": "6 Si (1 at 2.25, 4 at 2.37 and 1 at 2.43 Å) and 4 Ni (2 at 2.55 and 2 at 2.67 Å)", "Ni3": "6 Si (4 at 2.26 to 2.30 and 2 at 2.70 Å) and 7 Ni at 2.54 to 2.71 Å", "Ni4": "6 Si at 2.28 to 2.63 Å and 4 Ni (2 at 2.52, 1 at 2.55 and 1 at 2.68 Å)", "Ni5 and Ni6": "5 Si at 2.24 to 2.51 Å and 7 Ni at 2.47 to 2.71 Å", "Si1": "9 Ni at 2.30 to 2.49 Å and 2 Si at 2.69 Å", "Si2": "5 Ni (1 at 2.25, 2 at 2.26 and 2 at 2.39 Å)", "Si3": "10 Ni at 2.24 to 2.70 Å and 1 Si at 2.69 Å", "Si4": "8 Ni at 2.28 to 2.63 Å"}, "lowest_mixture_of_other_formulas": [{"formula": "Ni2Si", "space_group": "Pnma", "share_of_atoms": 0.6, "formation_energy_eV_per_atom": -0.529, "structure_is_from": "the Materials Project"}, {"formula": "NiSi", "space_group": "Pnma", "share_of_atoms": 0.4, "formation_energy_eV_per_atom": -0.475, "structure_is_from": "the Materials Project"}], "energy_above_that_mixture_meV_per_atom": 3}, "measured": ["Measured on Ni3Si2 (orthorhombic, Cmc21): density 6.75 g/cm³.", "Measured on Ni3Si2 (Cmc21): density 6.72 g/cm³ (X-ray).", "Measured on Ni3Si2 (Cmc21): formation enthalpy -55.5 kcal/mol (298 K).", "Measured on Ni3Si2 (Cmc21): formation enthalpy -228 kJ/mol, or -0.472 eV/atom (thermochemical value of Oelsen and Samson-Himmelstjerna)."], "structure": {"cell": {"a": 12.102, "b": 10.698, "c": 6.871}, "sites": [["Ni", "4a", 0, 0, 0], ["Ni", "4c", 0, 0.3824, 0.25], ["Ni", "8f", 0, 0.2343, 0.562], ["Ni", "8g", 0.1812, 0.5033, 0.25], ["Ni", "8g", 0.1965, 0.7529, 0.25], ["Ni", "16h", 0.1723, 0.1183, 0.0603], ["Si", "4c", 0, 0.1553, 0.25], ["Si", "4c", 0, 0.5926, 0.25], ["Si", "8g", 0.1185, 0.9428, 0.25], ["Si", "16h", 0.152, 0.3409, 0.0425]], "relaxed_in": "r²SCAN", "before_relaxation": {"source": "a calculated one from the Materials Project", "space_group": "Cmcm", "cell": {"a": 12.101, "b": 10.699, "c": 6.871}, "sites": [["Ni", "4a", 0, 0, 0], ["Ni", "4c", 0, 0.3828, 0.25], ["Ni", "8f", 0, 0.2347, 0.5615], ["Ni", "8g", 0.1815, 0.5035, 0.25], ["Ni", "8g", 0.1968, 0.7534, 0.25], ["Ni", "16h", 0.1725, 0.1185, 0.0601], ["Si", "4c", 0, 0.1555, 0.25], ["Si", "4c", 0, 0.5926, 0.25], ["Si", "8g", 0.1184, 0.9432, 0.25], ["Si", "16h", 0.1519, 0.3411, 0.0422]]}}, "notes_on_the_results": {"notes": ["Learned potentials relaxed some other structures of this formula and put them higher, and DFT didn't calculate them, so one may still be lower. The nearest is in space group Pnma, and is estimated to lie about 30 meV per atom higher.", "No lower state came from starting with parallel spins."]}, "run_times": {"relaxation_and_ground_state": ["The learned potential PET-OMat, first guess at the structure, which DFT may not use (40 atoms): 11 s on 4 vCPUs (AMD EPYC).", "r²SCAN single point, 5 runs (40 atoms): from 27 s (105 k-points, light settings) to 2.4 min (200 k-points) on 4 vCPUs, summing to 5.4 min.", "r²SCAN relaxation (40 atoms, 90 k-points, 6 steps): 94 s on 4 vCPUs (Intel Xeon 6975P-C).", "r²SCAN single point with band energies (40 atoms, 96 k-points, bands at 100 k-points): 1.8 min on 4 vCPUs (Intel Xeon 6975P-C).", "Together these used 36 vCPU-minutes."]}}